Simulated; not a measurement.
{"formula": "YRh4In6", "space_group": "I-42m", "property": "relaxed structure and formation energy", "method": {"name": "r²SCAN", "program": "dft", "known_error": "On alloys and other crystals with few anions or none in our tests, it missed measured formation enthalpies by 0.05 eV per atom and volumes by 1.5% on average. Its competing phases and elements may have used any of our builds. Put on one zero, their energies agreed within 0.13 meV per atom in nine of ten, but about one magnetic run in fifty ended in another state."}, "notes": ["A learned potential took the relaxation's first steps, and DFT finished it. No distortion of lower symmetry was looked for, except any that an order of spins or orbitals brings, so the crystal may be unstable against one.", "The hull is built from a list of measured and predicted phases of these elements, in the same method. Most of those were relaxed by a learned potential and then loosely by DFT, which in a few left the potential's cell as it was.", "In our tests the cohesive energies of 22 transition metals missed by 0.4 eV per atom on average, and a compound carries its elements' errors in proportion.", "The states at the Fermi level are averaged over about 0.1 eV.", "A label such as In1 counts that element's sites, in the structure's order.", "The formation energy is relative to hcp Y (ferromagnetic in r²SCAN, unlike the real metal; the moments lower that metal by about 40 meV per Y atom), fcc Rh and tetragonal In.", "Our list of phases has no other structure of this formula, so none was compared."], "values": {"formation_energy_eV_per_atom": -0.493, "energy_above_hull_meV_per_atom": 89, "cohesive_energy_eV_per_atom": 4.15, "band_gap_eV": 0.0, "states_at_fermi_level_per_eV_per_atom": 0.54, "unenhanced_sommerfeld_coefficient_mJ_per_K2_per_mol_of_atoms": 1.26, "density_g_per_cm3": 8.44, "volume_Å3_per_atom": 21.27, "magnetic_order": "none", "dimensions_of_bonding": 3, "is_polar": false, "nearest_neighbours_Å": {"Rh–In": 2.62, "Y–Rh": 3.19}, "neighbours": {"Y": "4 Rh at 3.19 Å and 12 In (4 at 3.35, 4 at 3.44 and 4 at 3.79 Å)", "Rh": "6 In (3 at 2.62, 1 at 2.76 and 2 at 2.77 Å), 2 Rh at 2.86 Å and 1 Y at 3.19 Å", "In1": "4 Rh at 2.62 Å, 4 In at 3.27 Å and 2 Y at 3.44 Å", "In2": "4 Rh (1 at 2.62, 1 at 2.76 and 2 at 2.77 Å), 7 In (2 at 3.27, 1 at 3.35 and 4 at 3.70 Å) and 2 Y at 3.35 and 3.79 Å"}, "lowest_mixture_of_other_formulas": [{"formula": "Rh5In6", "space_group": "P-3m1", "share_of_atoms": 0.6, "formation_energy_eV_per_atom": -0.512, "structure_is_from": "our own calculations"}, {"formula": "YRhIn2", "space_group": "Cmcm", "share_of_atoms": 0.315, "formation_energy_eV_per_atom": -0.726, "structure_is_by_analogy": true}, {"formula": "YRhIn5", "space_group": "P4/mmm", "share_of_atoms": 0.085, "formation_energy_eV_per_atom": -0.542, "structure_is_from": "the Materials Project"}], "energy_above_that_mixture_meV_per_atom": 89}, "structure": {"cell": {"a": 6.874, "c": 9.904}, "sites": [["Y", "2a", 0, 0, 0], ["Rh", "8i", 0.1805, 0.1805, 0.4285], ["In", "4c", 0, 0.5, 0], ["In", "8i", 0.1722, 0.1722, 0.7072]], "relaxed_in": "r²SCAN", "before_relaxation": {"source": "a calculated one from the Alexandria database", "space_group": "I-42m", "cell": {"a": 6.924, "c": 10.014}, "sites": [["Y", "2a", 0, 0, 0], ["Rh", "8i", 0.1808, 0.1808, 0.429], ["In", "4c", 0, 0.5, 0], ["In", "8i", 0.1726, 0.1726, 0.7077]]}}, "notes_on_the_results": {"notes": ["No lower state came from starting with parallel spins."]}, "run_times": {"relaxation_and_ground_state": ["The learned potential PET-MAD, first guess at the structure, which DFT may not use (11 atoms): 10 s on 4 vCPUs (Intel Xeon).", "r²SCAN single point, 5 runs (11 atoms): from 9 s (5×5×5 k-mesh, light settings) to 18 s (7×7×7 k-mesh) on 4 vCPUs (AMD EPYC), summing to 70 s.", "r²SCAN relaxation (11 atoms, 200 k-points, 5 steps): 15 s on 16 vCPUs (AMD EPYC).", "r²SCAN single point with band energies (11 atoms, 200 k-points, bands at 106 k-points): 15 s on 16 vCPUs (AMD EPYC).", "Together these used 13 vCPU-minutes."]}}